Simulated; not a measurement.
{"formula": "Ag2Zn3F8", "space_group": "C2/m", "property": "lattice thermal conductivity", "of": {"temperature_K": 300}, "method": {"name": "the phonons' Boltzmann equation with three-phonon, four-phonon and isotope scattering, and wave-like tunnelling between branches, on forces from r²SCAN", "program": "The DFT code, phono3py 4.13 and FourPhonon 1.3, with our own scripts for the force constants", "known_error": "In our tests near 300 K, some in PBEsol, crystals that were too anharmonic for this method or had imaginary modes came out at 0.3 to 4 times the measured value."}, "notes": ["The crystal is taken as perfectly ordered, and any mixing of its elements on one kind of site, as in a solid solution, would usually lower the conductivity, and greatly if their masses differ widely.", "An element's sites are numbered in the order in which the structure lists them.", "Wavevectors q are in the reciprocal axes of the conventional cell.", "The remaining notes are on the crystal's structure and ground state.", "r²SCAN puts Cu's and Ag's filled d levels too high, so such a compound's gap is typically 1 to 2 eV too narrow, and can close."], "caution": "Some of these results are doubtful; see the notes after them.", "structure": {"cell": {"a": 10.942, "b": 6.244, "c": 5.277, "beta": 92.03}, "sites": [["Ag", "4i", 0.2786, 0, 0.9839], ["Zn", "2a", 0, 0, 0], ["Zn", "4h", 0, 0.2585, 0.5], ["F", "4i", 0.0974, 0, 0.6749], ["F", "4i", 0.3969, 0, 0.3633], ["F", "8j", 0.0988, 0.223, 0.1886]], "relaxed_in": "r²SCAN", "starting_structure": "a calculated one from the Alexandria database"}, "values": {"conductivity_W_per_m_K": null}, "ground_state": {"method": "r²SCAN", "program": "dft", "energy_above_hull_meV_per_atom": 57, "magnetic_order": "none"}, "notes_on_the_results": {"notes": ["The conductivity isn't settled, since at 300 K the calculated widths of its phonons are on average 9.8% of their frequencies, and we trust this perturbation theory only up to 8%. The fitted force constants give no imaginary phonon.", "The solution itself came to 0.93 W/(m K), as a mean over directions. That and the figures below may be far off, and count as no values. In our tests, crystals that were too anharmonic mostly came out at 0.4 to 0.9 times their measured conductivities, but CuI at 4 times. The force constants were fitted to the forces in 108 randomly displaced supercells, with Born charges found by perturbation theory with r²SCAN.", "By direction, the solution came to 0.58 W/(m K) along a, 1.04 along b and 1.18 along c.", "The heat capacity is 2.67 MJ/(m³ K). In displacements as large as classical thermal motion's, the cubic forces are 26% of the harmonic ones. The strongest bonds set that figure, which says little of a loosely held atom. Over all the modes, most of which carry little heat, the phonons' widths are on average 9.8% of their frequencies. Four-phonon collisions make 23% of the scattering of those that carry the heat.", "Half of the heat is carried by phonons below 42 cm⁻¹, and nine tenths below 243, in a spectrum that reaches 455. Half is carried by free paths of over 1.6 nm, in modes that hold 2.8% of the heat capacity. Half is carried by phonons that are faster than 1.5 km/s, and half by those that live longer than 1.3 ps. These medians follow whichever modes still carry the heat, so more scattering can raise them. Those figures are of the mean over directions. In the worst one, half of the heat is carried by modes that hold 0.38% of the heat capacity, and the carriers' velocities have a median component that way of 1.2 km/s, and their lifetimes a median of 2.5 ps. In the best, those are 1.7%, 1.3 km/s and 1.2 ps.", "By frequency, in steps of 50 cm⁻¹ from zero, the shares of the heat are 55, 14, 10, 5, 6, 3 and 3%, with 3% above 350. By branch, counted from the lowest at each wavevector, the first 6 carry 15, 23, 17, 4, 2 and 1%, and the other 33 together 37%.", "These are the 8 modes with the largest shares of the heat on this mesh of 630 wavevectors, each with its number of equivalent wavevectors, its frequency, speed and lifetime, and their joint share: branch 3 at q = (0, 0, 1/9), ×2, 30 cm⁻¹, 4.1 km/s, 7.6 ps, 3.6%; branch 3 at q = (1/5, 0, 0), ×2, 23 cm⁻¹, 3.7 km/s, 7.1 ps, 2.2%; branch 3 at q = (0, 1/7, 1/9), ×4, 42 cm⁻¹, 3.3 km/s, 3.2 ps, 1.8%; branch 2 at q = (0, 1/7, 1/9), ×4, 20 cm⁻¹, 1.8 km/s, 11 ps, 1.7%; branch 3 at q = (1/5, 1/7, 0), ×4, 36 cm⁻¹, 3.4 km/s, 2.8 ps, 1.6%; branch 3 at q = (0, 1/7, 0), ×2, 32 cm⁻¹, 3.7 km/s, 3.2 ps, 1.4%; branch 2 at q = (0, 0, 1/9), ×2, 12 cm⁻¹, 1.8 km/s, 15 ps, 1.4%; branch 2 at q = (1/5, 1/7, 0), ×4, 17 cm⁻¹, 1.8 km/s, 7.7 ps, 1.2%. The modes nearest Γ also stand for the longer waves that the mesh misses, so their shares, and those of the lowest frequencies, depend on the mesh. The four-phonon rates are sampled at random, so the lifetime and share of a mode that is scattered mostly that way can be far off.", "It would be 18% higher without four-phonon scattering, the same with one isotope of each element, and the same by relaxation times, which treat every collision as resisting the flow. Tunnelling between modes gives 48% of it, or 0.44 W/(m K), which is left out of the shares of the heat above. Our own correction for the longest sound waves, which phono3py's mesh samples poorly, gives 5% of the conductivity. In grains of 100 nm, whose walls scatter every phonon, it is 0.90 W/(m K), or 97% as much. That includes 0.44 W/(m K) of tunnelling, which was calculated again with the walls' scattering added to the modes' widths. Of the heat in those grains, tunnelling aside, half is carried below 45 cm⁻¹ and nine tenths below 249, and the lowest three branches carry 53%. With tunnelling, the conductivity within such a grain is 0.55 W/(m K) along a, 1.01 along b and 1.14 along c. Tunnelling isn't calculated again for the mean values without four-phonon scattering and with one isotope of each element, but is held at 0.44 W/(m K).", "By the fitted force constants, the lowest optical mode at Γ is 47 cm⁻¹, with 61% of its kinetic energy on Ag, 23% on Zn (23% on Zn2) and 16% on F (13% on F3); and the lowest mode of the waves that double the cell, at the zone-boundary point q = (1, 0, 0), is 20 cm⁻¹, moving the atoms mostly along c, with 39% of its kinetic energy on Zn (23% on Zn2 and 17% on Zn1), 32% on F (16% on F3) and 28% on Ag. Under 40 cm⁻¹ the fit can be off by tens of cm⁻¹, and can hide a weak instability. A mode can be low because its atoms are heavy, so these shares needn't show which atom is held most loosely.", "At 300 K its phonons are strongly damped. Heat then also shifts their frequencies, which is left out, and can change the value by a third or more.", "A separate calculation of its harmonic spectrum, by frozen waves, found no imaginary mode at its own wavevectors."]}, "run_times": {"this_property": ["Drawing of randomly displaced supercells: 3 s on 4 vCPUs (AMD EPYC).", "r²SCAN single point, 88 runs: from 9 s (39 atoms, 4 k-points) to 22 s (65 atoms, 4 k-points) on 4 vCPUs (AMD EPYC), summing to 23 min.", "r²SCAN single point, 24 runs: from 8 s to 13 s (both of those: 65 atoms, 6 k-points) on 16 vCPUs (AMD EPYC), summing to 4.1 min.", "r²SCAN DFPT permittivity and Born charges with their ground state (13 atoms, 90 k-points, further k-points of its own for the field's response): 21 s on 16 vCPUs (AMD EPYC).", "phono3py and FourPhonon, phonon Boltzmann transport with three-phonon scattering and randomly sampled four-phonon processes, after a fit of force constants to given forces (13 atoms, 630 three-phonon q-points): 6.2 min on 16 vCPUs (AMD EPYC).", "Together these used 4.4 vCPU-hours."]}}